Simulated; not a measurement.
{"formula": "Na3Li4Sn2", "space_group": "P-3m1", "property": "Mössbauer parameters", "of": {"nucleus": "119Sn"}, "method": {"name": "r²SCAN", "program": "dft", "known_error": "In our tests its isomer shifts missed 27 measured ones by 0.12 mm/s on average, and its splittings were typically a quarter off, and too large for tin(II)."}, "notes": ["The parameters are for atoms at rest. Velocities are for the γ ray of 23.87 keV. The splitting has the sign of eQVzz, for the excited level's tabulated quadrupole moment Q of −132 mb (Stone, IAEA, INDC(NDS)-0833, 2021).", "The isomer shift is against CaSnO₃ or SnO₂, from the density at the nucleus by a straight line that is fitted to the measured shifts of 27 sites. How well it ranks similar crystals hasn't been tested.", "Spin–orbit coupling is left out, which can move the gradients at and beside Sn. In our tests it moved some heavy elements' by next to nothing, and Bi's in Bi₂Se₃ by over half."], "values": {"sites": {"Sn": {"isomer_shift_mm_per_s": 1.9, "quadrupole_splitting_mm_per_s": 0.05, "Vzz_1e21_V_per_m2": -0.6, "asymmetry": 0, "Vzz_axis": "along c (towards a neighbouring Li)"}}}, "structure": {"cell": {"a": 4.901, "c": 9.482}, "sites": [["Na", "1a", 0, 0, 0], ["Na", "2d", "1/3", "2/3", 0.4187], ["Li", "2c", 0, 0, 0.2914], ["Li", "2d", "1/3", "2/3", 0.1044], ["Sn", "2d", "1/3", "2/3", 0.7769]], "relaxed_in": "r²SCAN", "starting_structure": "a calculated one from the Alexandria database"}, "ground_state": {"method": "r²SCAN", "program": "dft", "energy_above_hull_meV_per_atom": 18, "magnetic_order": "none"}, "notes_on_the_results": {"notes": ["By Löwdin's projections, Sn's valence shell holds 1.61 s and 4.06 p electrons, of which the p orbital along the axis of Vzz holds 1.39 electrons, and the two across it 1.34 each on average. These counts move charge from anions to cations, so they compare only between sites with like neighbours, and to about 0.03 electron. In our tests an imbalance of under 0.2 electron followed the gradient poorly. In a few test crystals an s electron was worth about +3.6 mm/s of shift, and a p electron −0.4."]}, "run_times": {"this_property": ["r²SCAN single point with electric field gradients, 2 runs (9 atoms): 4 s (1,125 k-points) and 8 s (2,601 k-points) on 16 vCPUs (AMD EPYC).", "r²SCAN single point (9 atoms, 576 k-points): 9 s on 4 vCPUs (AMD EPYC).", "Together these used 3.8 vCPU-minutes."]}}